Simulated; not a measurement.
{"formula": "CaAg2F12", "space_group": "P-4m2", "property": "relaxed structure and formation energy", "method": {"name": "r²SCAN+rVV10", "program": "dft", "known_error": "On layered crystals in our tests, it missed measured formation enthalpies by 0.08 eV per atom and volumes by 1.9% on average; but in 131 F-rich crystals, r²SCAN+rVV10, mostly without a U, made every volume smaller than the measured one, by 6% on average. Its competing phases and elements may have used any of our builds. Put on one zero, their energies agreed within 0.13 meV per atom in nine of ten, but about one magnetic run in fifty ended in another state."}, "notes": ["A learned potential took the relaxation's first steps, and DFT finished it. No distortion of lower symmetry was looked for, except any that an order of spins or orbitals brings, so the crystal may be unstable against one.", "The hull is built from a list of measured and predicted phases of these elements, in the same method. Most of those were relaxed by a learned potential and then loosely by DFT, which in a few left the potential's cell as it was.", "In our tests the cohesive energies of 22 transition metals missed by 0.4 eV per atom on average, and a compound carries its elements' errors in proportion.", "A label such as F1 counts that element's sites, in the structure's order.", "Through its 6 F, Ag shares edges with 2 Ca. Through its 8 F, Ca shares edges with 4 Ag.", "The formation energy is relative to fcc Ag, fcc Ca and F₂ molecules.", "Our list of phases has no other structure of this formula, so none was compared.", "In our tests on oxides and fluorides of Cu or Ag that is beyond divalent, the gap in r²SCAN+rVV10 was typically 45 to 65% narrower than HSE06's, which may itself be too wide."], "values": {"formation_energy_eV_per_atom": -1.48, "energy_above_hull_meV_per_atom": 55, "cohesive_energy_eV_per_atom": 2.76, "band_gap_eV": 1.39, "gap_is_direct": true, "least_direct_gap_eV": 1.39, "density_g_per_cm3": 3.57, "volume_Å3_per_atom": 15.0, "magnetic_order": "none", "dimensions_of_bonding": 2, "is_polar": false, "nearest_neighbours_Å": {"Ag–F": 1.87, "Ca–F": 2.46}, "neighbours": {"Ag": "6 F (1 at 1.87 and 5 at 1.90 Å) [AgF₆ octahedron, angles 82 to 98°]", "Ca": "8 F at 2.46 Å [CaF₈ cube; 4 more F at 3.00 Å]", "F1": "1 Ag at 1.87 Å", "F2": "1 Ag at 1.90 Å", "F3": "1 Ag at 1.90 Å and 1 Ca at 2.46 Å"}, "shortest_distances_of_other_pairs_Å": {"Ag–Ca": 3.35}, "lowest_mixture_of_other_formulas": [{"formula": "CaAg2F8", "space_group": "P4/mcc", "share_of_atoms": 0.733, "formation_energy_eV_per_atom": -2.06, "structure_is_by_analogy": true}, {"formula": "F2", "space_group": "Cmce", "share_of_atoms": 0.267, "formation_energy_eV_per_atom": -0.092, "structure_is_from": "the Materials Project"}], "energy_above_that_mixture_meV_per_atom": 55}, "structure": {"cell": {"a": 5.955, "c": 6.345}, "sites": [["Ag", "2g", 0, 0.5, 0.242], ["Ca", "1a", 0, 0, 0], ["F", "2g", 0, 0.5, 0.5366], ["F", "2g", 0, 0.5, 0.9432], ["F", "8l", 0.2092, 0.2594, 0.2301]], "relaxed_in": "r²SCAN+rVV10", "before_relaxation": {"source": "a guess, made by putting other elements into another crystal's structure, and relaxing or resizing it with learned potentials", "space_group": "P-4m2", "cell": {"a": 5.851, "c": 6.554}, "sites": [["Ag", "2g", 0, 0.5, 0.247], ["Ca", "1a", 0, 0, 0], ["F", "2g", 0, 0.5, 0.5345], ["F", "2g", 0, 0.5, 0.9553], ["F", "8l", 0.2157, 0.2542, 0.234]]}}, "notes_on_the_results": {"notes": ["The strongest bonds, judged by their lengths, form layers, and the shortest contact between those is F–F at 2.58 Å.", "The relaxed crystal is itself among the listed phases, one built by analogy with a form of CaAu₂F₁₂.", "No moments survive from a start with parallel spins.", "The band gap is direct, at M."]}, "run_times": {"relaxation_and_ground_state": ["The learned potential PET-MAD, first guess at the structure, which DFT may not use (15 atoms): 24 s on 4 vCPUs (Intel Xeon).", "r²SCAN+rVV10 single point (15 atoms, 48 k-points, spin-polarised): 13 s on 4 vCPUs (AMD EPYC).", "r²SCAN+rVV10 relaxation (15 atoms, 48 k-points, 9 steps): 27 s on 4 vCPUs (AMD EPYC).", "r²SCAN+rVV10 relaxation (15 atoms, 192 k-points, 2 steps): 13 s on 16 vCPUs (AMD EPYC).", "r²SCAN+rVV10 single point with band energies (15 atoms, 48 k-points, bands at 54 k-points): 11 s on 16 vCPUs (AMD EPYC).", "r²SCAN+rVV10 single point with band energies (15 atoms, 48 k-points, bands at 18 k-points): 18 s on 4 vCPUs (AMD EPYC).", "Together these used 12 vCPU-minutes."]}}